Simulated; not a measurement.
{"formula": "C30H36B2O4", "space_group": "P-1", "property": "orbital make-up of the electronic states", "method": {"name": "r²SCAN+rVV10, with Löwdin's projections of the states", "program": "our DFT code", "known_error": "In our tests on 61 crystals, our DFT code and VASP agreed within 0.05 eV on a centre and 1 point on a share nine times in ten, but another choice of orbitals often changes a share by 10 to 60% of itself, and typically moves a centre by 0.1 eV, or by 0.3 for an early metal's d and 0.7 for a metal's p."}, "notes": ["Our DFT code projects the states on free atoms' orbitals, made orthogonal by Löwdin's method, and our own script averages over energy, so counts and shares are approximate.", "A shell's centre is the mean energy of the middle 80% of its filled states, over all its element's atoms, and its marks are the means around their 10% and 90% points. Its count includes its share of the bonds, so a formally empty shell has one too.", "What a shell has below the lowest energy that is counted, as in the 2s bands of N, O and F, is left out, so its count can be short.", "Energies are from the valence-band top, and states are counted down to −12 eV. A shell may have gaps between its marks, so its centre is a mean and needn't be a level. Weight in a distant band can pull a mark far out, and the centre too.", "The shares of the highest filled and the lowest empty state are means over any states that are degenerate with them. Those within 0.3 eV can differ, since a flatter band nearby can outweigh that state.", "The rest of the states lies in shells that aren't named, such as most elements' outer s, or in no orbital, as between the atoms.", "The remaining notes are on the crystal's structure and ground state.", "In a crystal of molecules, the gap in r²SCAN+rVV10 was typically 35 to 45% narrower than by G₀W₀ in our tests."], "values": {"filled_shells": {"C 2p": {"electrons_per_atom": 2.9, "centre_eV": -4.5, "lower_mark_eV": -9.0, "upper_mark_eV": -1.3}, "H 1s": {"electrons_per_atom": 0.7, "centre_eV": -4.93, "lower_mark_eV": -9.7, "upper_mark_eV": -2.3}, "B 2p": {"electrons_per_atom": 1.3, "centre_eV": -5.4, "lower_mark_eV": -9.7, "upper_mark_eV": -1.3}, "O 2p": {"electrons_per_atom": 4.6, "centre_eV": -5.29, "lower_mark_eV": -9.5, "upper_mark_eV": -2.5}}, "shares_within_0.3_eV_of_the_valence_band_top_percent": {"C 2p": 83, "O 2p": 12, "B 2p": 3, "H 1s": 1, "the rest": 1}, "shares_within_0.3_eV_of_the_conduction_band_bottom_percent": {"C 2p": 66, "B 2p": 22, "O 2p": 8, "H 1s": 1, "the rest": 4}, "shares_of_the_highest_filled_state_percent": {"C 2p": 84, "O 2p": 13, "B 2p": 2, "H 1s": 1, "the rest": 1}, "shares_of_the_lowest_empty_state_percent": {"C 2p": 63, "B 2p": 22, "O 2p": 10, "H 1s": 1, "the rest": 4}}, "structure": {"cell": {"a": 4.71, "b": 9.714, "c": 13.9, "alpha": 74.89, "beta": 82.77, "gamma": 83.98}, "sites": [["C", "2i", 0.0067, 0.2596, 0.0206], ["C", "2i", 0.0365, 0.6326, 0.8293], ["C", "2i", 0.1045, 0.5868, 0.6568], ["C", "2i", 0.1599, 0.7846, 0.052], ["C", "2i", 0.1774, 0.8926, 0.3735], ["C", "2i", 0.1847, 0.6557, 0.9145], ["C", "2i", 0.2328, 0.5626, 0.7565], ["C", "2i", 0.2777, 0.8222, 0.2993], ["C", "2i", 0.295, 0.0131, 0.3809], ["C", "2i", 0.2895, 0.4066, 0.5529], ["C", "2i", 0.304, 0.5377, 0.577], ["C", "2i", 0.3799, 0.0075, 0.7665], ["C", "2i", 0.5003, 0.8696, 0.2277], ["C", "2i", 0.4864, 0.3731, 0.4764], ["C", "2i", 0.4797, 0.9378, 0.6915], ["H", "2i", 0.0257, 0.8477, 0.0972], ["H", "2i", 0.0515, 0.2628, 0.2126], ["H", "2i", 0.0968, 0.4644, 0.33], ["H", "2i", 0.0511, 0.7019, 0.6292], ["H", "2i", 0.1084, 0.1643, 0.0693], ["H", "2i", 0.1496, 0.4303, 0.1406], ["H", "2i", 0.1836, 0.3228, 0.9796], ["H", "2i", 0.2193, 0.0656, 0.4402], ["H", "2i", 0.2539, 0.6909, 0.1038], ["H", "2i", 0.2623, 0.5529, 0.9618], ["H", "2i", 0.2023, 0.967, 0.8204], ["H", "2i", 0.2734, 0.4477, 0.7893], ["H", "2i", 0.3353, 0.8489, 0.0113], ["H", "2i", 0.3765, 0.7136, 0.8826], ["H", "2i", 0.3775, 0.8444, 0.6885], ["H", "2i", 0.4426, 0.6075, 0.7423], ["H", "2i", 0.4208, 0.1864, 0.8293], ["H", "2i", 0.4768, 0.2714, 0.4584], ["B", "2i", 0.0677, 0.2968, 0.603], ["O", "2i", 0.0392, 0.1794, 0.5654], ["O", "2i", 0.1274, 0.704, 0.3127]], "relaxed_in": "r²SCAN+rVV10", "starting_structure": "a measured one from the Crystallography Open Database"}, "ground_state": {"method": "r²SCAN+rVV10", "program": "our DFT code", "energy_above_hull_meV_per_atom": 143, "magnetic_order": "none"}, "notes_on_the_results": {"notes": ["The remaining notes are on the crystal's structure and ground state.", "Its volume ends 6% smaller than in the measured structure from which it began. The calculation leaves out thermal and zero-point expansion."]}, "run_times": {"this_property": ["Our DFT code, r²SCAN+rVV10 single point with density of states (72 atoms, 54 k-points, 360-point k-mesh for the density of states): 5.0 min on 16 vCPUs (Intel Xeon)."]}}